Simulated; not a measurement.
{"formula": "Y2Sc2C", "space_group": "P-3m1", "property": "a calculation that gave no result", "of": {"calculation": "magnetocrystalline anisotropy", "settings": {"functional": "r2SCAN", "self-consistent": false}}, "method": {"name": "magnetocrystalline anisotropy, for the crystal as relaxed in r²SCAN", "program": "dft"}, "notes": ["The remaining notes are on the crystal's structure and ground state.", "r²SCAN can give a metal moments that are too large, or that the real one lacks, and can choose the wrong order."], "caution": "The crystal's structure or ground state is in some doubt; see the notes after the results.", "structure": {"cell": {"a": 3.422, "c": 11.693}, "sites": [["Y", "2d", "1/3", "2/3", 0.3755], ["Sc", "2d", "1/3", "2/3", 0.8967], ["C", "1a", 0, 0, 0]], "relaxed_in": "r²SCAN", "starting_structure": "a calculated one from the Open Quantum Materials Database"}, "ground_state": {"method": "r²SCAN", "program": "dft", "energy_above_hull_meV_per_atom": 75, "magnetic_order": "antiferromagnetic", "kind_of_order_is_decided_in_this_method": false}, "notes_on_the_results": {"notes": ["The anisotropy is not settled, since the spins' response to spin–orbit coupling could not be solved.", "The remaining notes are on the crystal's structure and ground state.", "The magnetic order is undecided, since the lowest states are too close to rank with confidence."]}, "run_times": {"this_calculation": ["r²SCAN single point with force-theorem magnetic anisotropy, stopped by an error (10 atoms, 225 k-points, spin-polarised): 46 s on 16 vCPUs (Intel Xeon)."]}}